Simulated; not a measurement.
{"formula": "CaCO3", "space_group": "R-3c", "property": "the electronic and static permittivities, Born charges and optical vibrations at Γ", "method": {"name": "the dielectric response, starting from the crystal as relaxed in r²SCAN0", "program": "our DFT code", "run_in": "r²SCAN0", "as_run": ["Our DFT code calculated the response to a field and the vibrations at Γ by perturbation theory in r²SCAN0, for the relaxed crystal."], "by_quantity": ["birefringence: r²SCAN0, of the electrons alone, at long wavelengths; in size", "refractive index: r²SCAN0, of the electrons alone, at long wavelengths"], "in_general": "Perturbation theory gives the electronic permittivity and, except in most magnets, the Born charges. Where it can't take the ground state's functional, another stands in. Harmonic vibrations give the ions' part. Against measurements, r²SCAN's electronic permittivity was typically 5% off (HSE06's 2%), at worst 31% high or 66% low, and the top frequency 3%. Across 120 crystals, r²SCAN's static permittivity was typically 4% off below 20, and 21% above. Our DFT code gives the electrons' response and force constants. A repeat uses VASP. Our own scripts take slopes where runs give only forces or Berry phases, impose symmetry and sum rules, find the modes, and apply Gonze and Lee's formulas."}, "notes": ["Our DFT code calculated the response to a field and the vibrations at Γ by perturbation theory in r²SCAN0, for the relaxed crystal."], "values": {"electronic_permittivity": 2.48, "static_permittivity": 7.8, "refractive_index": 1.573, "birefringence": 0.15, "lowest_optical_vibration_at_Γ_in_cm⁻¹": 102, "highest_vibration_at_Γ_without_the_longitudinal_shift_in_cm⁻¹": 1508, "highest_vibration_at_Γ_with_the_longitudinal_shift_in_cm⁻¹": 1631}, "structure": {"cell": {"a": 4.98, "c": 16.955}, "sites": [["Ca", "6b", 0, 0, 0], ["C", "6a", 0, 0, 0.25], ["O", "18e", 0.2561, 0, 0.25]], "relaxed_in": "r²SCAN0", "starting_structure": "a measured one from the Crystallography Open Database"}, "notes_on_the_results": {"notes": ["Electronic permittivity ε∞, with the ions held: 2.63 in the plane of a and b and 2.17 along c, with a mean of 2.48. Well below the gap and above the vibrations, the mean gives a refractive index of 1.573, and the birefringence is 0.150, with the lower index for a field along c.", "Born charges in e, as means over directions: Ca +2.42, C +2.31 (principal values +0.41, +3.26 and +3.26), O −1.58 (principal values −2.56, −1.33 and −0.83).", "Static permittivity, with the ions free and the cell held: 8.12 in the plane of a and b and 7.25 along c, with a mean of 7.83. Of the 5.35 that the ions add to the mean, 1.51 comes from the vibration at 108 cm⁻¹ (kinetic energy 72% O and 27% Ca), 1.19 from that at 304 cm⁻¹ (51% O and 44% Ca) and 1.16 from that at 102 cm⁻¹ (79% O and 19% Ca). The polar vibrations' mean frequency, weighted by what each adds and taken over inverse squares, is 141 cm⁻¹.", "Optical vibrations at Γ, without the longitudinal shift, run from 102 to 1508 cm⁻¹, and number 27. The lowest one's kinetic energy is 79% O and 19% Ca, and the highest one's 74% C and 26% O. With the field that a long polar wave brings, the highest frequency in any direction is 1631 cm⁻¹."]}, "run_times": {"this_calculation": ["Our DFT code, r²SCAN0 DFPT Γ-point phonons with their ground state (10 atoms, 108 k-points): 6.9 min on 16 vCPUs (AMD EPYC).", "Our DFT code, r²SCAN0 single point (10 atoms, 25 k-points): 13 s on 16 vCPUs (Intel Xeon).", "Our DFT code, r²SCAN0 DFPT permittivity and Born charges with their ground state (10 atoms, 25 k-points): 39 s on 16 vCPUs (AMD EPYC).", "Together these used 2.1 vCPU-hours."]}}